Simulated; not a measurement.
{"property": "capture of carriers at a defect's level", "host": "α-quartz SiO₂", "formula": "SiO2", "space_group": "P3_221", "defect": "As on a site of Si next to Mg on a site of Si", "symbol": "As_Si–Mg_Si", "level": "(-1/-2)", "series": ["Capture at the levels of As_Si–Mg_Si in α-quartz SiO₂", "Capture at the (-1/-2) level of As_Si in α-quartz SiO₂, alone and with a neighbouring defect", "Capture at the (-1/-2) level of Mg_Si in α-quartz SiO₂, alone and with a neighbouring defect"], "method": "Every value is calculated by DFT, and not measured, in our plane-wave PAW DFT code. Each is under its method's name: the screened hybrid HSE06; DD-r²SCAN, which is r²SCAN with a share of 1/ε∞ = 0.417 of unscreened exact exchange; the middle-range hybrid HISS; or plain r²SCAN, whose gap is too narrow. The cell has 144 sites, on r²SCAN's lattice, with one mean-value k-point and smooth cutoffs centred on 510 eV (HSE06 and HISS) and 540 eV (DD-r²SCAN and r²SCAN). Each charge's start came from a search of many sites, shapes and spins in r²SCAN and HSE06, on an earlier build. HSE06 relaxed those starts. To find two states that a downhill path joins, one charge's structure is then given the other charge and relaxed. Each method relaxed both states at those spins, and followed each along the line through the minima, with closed shells kept unpolarised. Lower electronic states were searched for at both minima's structures, and not at the other points. The points take a looser SCF tolerance than the default, which moved a test's energy by under 0.2 meV. Where the carrier leaves its orbital on the defect, the difference of the two curves is extended as a straight line. Levels have Kumagai and Oba's correction (Phys. Rev. B 89, 195205), and count from that method's own band edges. The ions beyond the cell are added, as a second vibration that a point charge displaces, to the relaxation energies, Huang–Rhys factors, light, barriers and cross-sections. Cross-sections follow Alkauskas, Yan and Van de Walle (Phys. Rev. B 90, 075202), on each method's anharmonic curves. All take HSE06's electron–phonon coupling with the bands within 26 meV of the edge, uncorrected for the cell's charge, and a point charge's Sommerfeld factor at HSE06's harmonic mean mass. That analysis is by our own code. There is no spin–orbit coupling, dispersion term, vibrational entropy or narrowing of the gap by vibrations.", "lab_check": {"result": "This kind missed most of the marks that were set before it was compared with measurements. Only its levels passed. The figures are HSE06's, mostly for Si, Ge and GaN, and no gate oxide or silicon nitride was checked.", "levels": "Passed in HSE06 and DD-r²SCAN, and missed in the other two. 55 of 57 were found, and missed by 0.13 eV on average (10% of the gap), and by up to 0.67. DD-r²SCAN's missed by 0.13, HISS's by 0.18 and r²SCAN's by 0.28. Differences within a host missed by 0.14 eV, which is 90% of their mean size, though those over 0.2 eV had the right sign in 93% of pairs. The only three in oxides (Ga₂O₃ and ZnO) were all about 0.4 eV too shallow (34 to 71% of their depth). HSE06's gaps of GaN and AlN are 8% too narrow, and the other hybrids' 5 to 16% too wide. Oxides' gaps may be further off.", "relaxation_energies": "Missed. 20 were too large by 0.17 eV on average (53% of the measured mean), as an offset and not a factor, and the other hybrids' were larger still. In GaN about 0.07 eV of that comes from how the measured ones are defined. Changes within a host were good to 28%, and those over 0.1 eV had the right sign in 96% of pairs. Ten phonon energies were 37% too low, largely as they leave out the ions beyond the cell.", "light": "Missed. All 16 energies were too low, by 0.45 eV on average (17%; DD-r²SCAN's missed by 12% and HISS's by 11%) and by up to 1.3 in ZnO, though changes over 0.2 eV within a host all had the right sign. Ten widths in GaN were within 11% on average, but their order was unreliable.", "cross_sections": "Missed badly. 30 of 44 got a value. The 16 that release under three times their relaxation energy were off by a median factor of 10, and by up to 10⁵. The other 14 were off by a median factor of about 6,000, and by up to 10¹⁰ or more, nearly all too low, as were all 7 at attractive centres.", "barriers": "Missed. The cross-sections' own had a value for only 11, which missed by 0.02 eV on average, or as much as their size. Of the 16 classical barriers on the curves, 8 were under 0.1 eV, and the rest were 0.12 to 2.3 eV. So a high barrier or a small cross-section here doesn't show that the real capture is slow."}, "known_error": "A random sample, of 69 levels of 25 defects, was repeated in HSE06 in a cell about twice as large, at one k-point. In gaps over 2 eV the levels moved by 0.3% of the gap on average, the relaxation energies by 1.5% of their mean and the barriers by 5% of theirs. In narrower gaps those were 1.3%, 7% and 27%, the last mostly in a few cases. Cross-sections typically moved under twofold, but at worst by over 10⁵ (in Ge). By the later, fuller set of those repeats, about one in nine distances between the minima, and one in seven Huang–Rhys factors, moved by 10% or more. Searching 26 crossings in all coordinates changed their barriers by about 20% of their mean, and lowered 5 by over 0.1 eV. In a small cell, VASP's HSE06 repeated 172 sums of the two relaxation energies to 0.3% of their mean in the wider gaps, and to 0.5% in the narrower. In one more it ended in another electronic state, and was 55% higher. A barrier that rests on an extended curve is rough. Searching 61 defects again, with three times the random moves, found a lower state at 7 of their 183 stable charges (4%).", "definitions": "Q is the mass-weighted distance along the straight line from the higher charge's minimum (x = 0) to the lower's (x = 1). A charge's relaxation energy is its energy at the other's structure above its own minimum. Its phonon energy is from the cell's curvature along Q about that minimum, and its Huang–Rhys factor counts the phonons in its relaxation. A barrier on the curves is the least classical energy at which the two states meet, with the carrier at its band's edge. Tunnelling or a crossing off the line can make a real activation energy far lower, and a repulsive centre's field adds to it. Marcus's is (released − λ)²/4λ, for the mean relaxation energy λ, where the two are within twofold. A capture is inverted if it releases more than the final charge's relaxation energy. Light's energies are vertical ones, between the level and that band's edge. They're given where they lie in the gap and both charges keep the carrier on the defect, and don't show that it glows. A width is at half height, for a Gaussian. It takes one vibration along the line for all those in the cell, and so is narrower than they would give wherever soft and stiff ones both take part. A cross-section is for direct capture by many phonons alone, into one final structure, and is the coefficient over √(3kT/m), with the density-of-states mass. It leaves out capture through excited or hydrogen-like states, other vibrations, Auger capture and light, so a real one can be far larger. The carrier is taken to be in its band, though many oxides trap holes by themselves. A host's atom between the sites, with an empty site beside it, has sometimes just swung aside by about 1 Å, with its bonds whole. A small v is a vacancy.", "notes_with_values_in_HSE06_unless_they_name_another_method": ["Some of these results are doubtful; see the notes after them."], "band_gap_eV": {"HSE06": 7.82, "DD-r²SCAN": 10.58, "HISS": 8.97, "r²SCAN": 6.61}, "level_above_valence_band_eV": {"HSE06": 6.61, "DD-r²SCAN": 8.5, "HISS": 7.53, "r²SCAN": 5.55}, "distance_between_the_minima_u½Å": {"HSE06": 5.5, "DD-r²SCAN": 5.74, "HISS": 5.72, "r²SCAN": 5.5}, "longest_move_of_an_atom_Å": {"HSE06": 0.64, "DD-r²SCAN": 0.66, "HISS": 0.65, "r²SCAN": 0.64}, "part_of_each_relaxation_energy_from_ions_beyond_the_cell_eV": 0.33, "states": [{"charge": -1, "net_spin_μB": 0, "structure_in_HSE06": "One Mg lies on a 4-fold site of Si, with 4 O at 1.87 to 1.96 Å. One As lies on a 4-fold site of Si, with 4 O at 1.61 to 1.70 Å. Those two atoms are 3.22 Å apart.", "relaxation_energy_eV": {"HSE06": 2.88, "DD-r²SCAN": 3.24, "HISS": 3.17, "r²SCAN": 2.69}, "phonon_energy_meV": {"HSE06": 29, "DD-r²SCAN": 30, "HISS": 30, "r²SCAN": 29}, "Huang_Rhys_factor": {"HSE06": 89.0, "DD-r²SCAN": 99.0, "HISS": 98.0, "r²SCAN": 84.0}}, {"charge": -2, "net_spin_μB": 1, "structure_in_HSE06": "One Mg lies on a 4-fold site of Si, with 4 O at 1.89 to 1.92 Å. One As lies 0.38 Å from a 4-fold site of Si, with 4 O at 1.64 to 1.90 Å. Those two atoms are 3.27 Å apart.", "relaxation_is_a_rough_one_from_an_extended_curve_in": "HSE06, HISS and r²SCAN", "relaxation_energy_eV": {"HSE06": 2.87, "DD-r²SCAN": 2.77, "HISS": 3.36, "r²SCAN": 2.7}, "phonon_energy_meV": {"HSE06": 31, "DD-r²SCAN": 33, "HISS": 32, "r²SCAN": 30}, "Huang_Rhys_factor": {"HSE06": 84.0, "DD-r²SCAN": 77.0, "HISS": 97.0, "r²SCAN": 81.0}}], "electron_capture": {"reaction": "As_Si–Mg_Si(-1) + e⁻ → As_Si–Mg_Si(-2)", "centre": "repulsive", "energy_released_eV": {"HSE06": 1.21, "DD-r²SCAN": 2.08, "HISS": 1.44, "r²SCAN": 1.06}, "barrier_rests_on_an_extended_curve_in": "HSE06, DD-r²SCAN and HISS", "Marcus's_barrier_eV": {"HSE06": 0.24, "DD-r²SCAN": 0.07, "HISS": 0.25, "r²SCAN": 0.25}, "absorbed_light_that_frees_the_carrier_eV": {"HSE06": 4.09, "DD-r²SCAN": 5.31, "HISS": 4.62, "r²SCAN": 3.75}, "doubts_on_the_cross_section": "A point charge overstates the repulsion of so heavy or weakly screened a carrier.", "direct_multiphonon_cross_section_at_300_K_cm²": {"HSE06": 6.2e-23, "DD-r²SCAN": 6.2e-21, "HISS": 2e-23, "r²SCAN": 3e-23}, "its_range_among_the_hybrids_in_decades": 2.5, "in_HSE06": {"coupling_eV_per_u½Å": 0.066, "coupling_taken_at": "As_Si–Mg_Si(-2)", "Sommerfeld_factor_at_300_K": 3.5e-05, "coefficient_at_300_K_cm³_per_s": 1e-15, "cross_section_cm²": {"150 K": "under 1e-24", "450 K": 5.1e-21}, "its_activation_energy_near_300_K_eV": 0.32}}, "hole_capture": {"reaction": "As_Si–Mg_Si(-2) + h⁺ → As_Si–Mg_Si(-1)", "centre": "attractive", "energy_released_eV": {"HSE06": 6.61, "DD-r²SCAN": 8.5, "HISS": 7.53, "r²SCAN": 5.55}, "barrier_on_the_curves_eV": {"HSE06": "not found, as too few points count", "DD-r²SCAN": "over 2.5", "HISS": "not found, as too few points count", "r²SCAN": "not found, as the level stops moving"}, "Marcus's_barrier_eV": {"HSE06": 1.22, "DD-r²SCAN": "over 2.5", "HISS": 1.39, "r²SCAN": 0.76}, "emitted_light_eV": {"HSE06": 3.73, "DD-r²SCAN": 5.27, "HISS": 4.36, "r²SCAN": 2.86}, "its_width_at_0_K_eV": {"HSE06": 0.7, "DD-r²SCAN": 0.74, "HISS": 0.73, "r²SCAN": 0.66}, "doubts_on_the_cross_section": "An attractive centre often captures much faster through its hydrogen-like states.", "direct_multiphonon_cross_section_at_300_K_cm²": {"DD-r²SCAN": "under 1e-24"}, "in_HSE06": {"coupling_eV_per_u½Å": 0.027, "coupling_taken_at": "As_Si–Mg_Si(-2)", "Sommerfeld_factor_at_300_K": 130.0}}, "agreement_between_methods": {"the_level_lies": {"in the gap's upper half": "HSE06, DD-r²SCAN, HISS and r²SCAN"}, "the_electron's_capture_is": {"not inverted": "HSE06, DD-r²SCAN, HISS and r²SCAN"}, "the_hole's_capture_is": {"inverted": "HSE06, DD-r²SCAN, HISS and r²SCAN"}, "range_of_λ_among_the_hybrids_as_percent_of_its_mean": 13}, "atoms_in_HSE06": {"orbital_that_takes_the_carrier": "By Löwdin's projections at x = 0.5 and one k-point, which can make like atoms differ, it has 44% on As1 (mostly s), 17% on O3 (mostly p), 14% on O4 (mostly p), 6% on O1 (mostly p) and 5% on O2 (mostly p), and 1% on the half of the atoms that is furthest from the defect.", "bonds_and_near_distances_that_change_most_Å_from_-1_to_-2": ["O3–O4 2.74 → 3.63", "O3–As1 1.695 → 1.900", "O4–As1 1.697 → 1.863", "O2–As1 1.684 → 1.764", "O4–Si1 1.659 → 1.606", "Si2–O2 1.653 → 1.610", "O1–Mg1 1.960 → 1.920"], "columns": "atom | place at x = 0, in Å from the defect's middle | move to x = 1, in Å | moments at x = 0 and 1, in μB | Bader charges likewise", "nearest_atoms": ["Mg1 | 0.81 -1.05 0.92 | -0.05 0.17 -0.11 | 0.00 0.00 | 1.75 1.75", "As1 | -0.81 1.05 -0.92 | -0.09 0.24 -0.09 | 0.00 0.38 | 3.00 2.33", "O1 | 0.16 0.70 0.32 | -0.03 0.13 -0.13 | 0.00 0.05 | -1.25 -1.32", "O2 | -1.80 -0.17 -1.53 | 0.00 0.03 0.03 | 0.00 0.05 | -1.43 -1.48", "O3 | 0.02 1.59 -2.29 | 0.28 -0.18 -0.19 | 0.00 0.23 | -1.44 -1.43", "O4 | -1.88 2.28 -0.44 | -0.37 -0.22 0.46 | 0.00 0.20 | -1.44 -1.44", "O5 | 2.54 -0.64 1.47 | -0.02 0.00 -0.05 | 0.00 0.00 | -1.66 -1.66", "O6 | -0.30 -1.63 2.30 | 0.04 0.09 -0.05 | 0.00 0.00 | -1.66 -1.66", "O7 | 0.68 -2.14 -0.61 | -0.01 -0.01 0.03 | 0.00 0.00 | -1.66 -1.66", "Si1 | -1.81 3.29 0.87 | -0.10 -0.02 0.14 | 0.00 0.02 | 3.34 3.33", "Si2 | -1.79 -1.29 -2.74 | 0.01 0.05 0.06 | 0.00 0.01 | 3.35 3.35", "O8 | -2.73 2.72 2.05 | 0.00 0.28 0.32 | 0.00 0.01 | -1.67 -1.68"]}, "curves_in_HSE06": {"columns": "x | Q in u½Å | the cell's energy in eV above its own minimum, of As_Si–Mg_Si(-1) | of As_Si–Mg_Si(-2). Brackets mark a point that the curve leaves out, as one charge's electrons are changing their state there or before it, and a dash one that wasn't obtained.", "points": ["-0.79 | -4.35 | 2.643 | (4.411)", "-0.61 | -3.35 | 1.434 | (3.355)", "-0.42 | -2.30 | 0.628 | (2.647)", "-0.22 | -1.21 | 0.160 | (2.207)", "0.00 | 0.00 | 0.000 | (1.932)", "0.17 | 0.92 | 0.083 | (1.700)", "0.33 | 1.83 | 0.318 | 1.309", "0.50 | 2.75 | 0.692 | 0.822", "0.67 | 3.67 | 1.195 | 0.387", "0.83 | 4.59 | 1.817 | 0.100", "1.00 | 5.50 | 2.547 | 0.000", "1.20 | 6.60 | 3.536 | 0.140", "1.41 | 7.78 | 4.674 | 0.588", "1.65 | 9.06 | 5.932 | 1.377", "1.91 | 10.50 | (7.417) | 2.566"]}, "host_crystal": {"primitive_cell_Å": ["4.9192 0.0000 0.0000", "-2.4596 4.2602 0.0000", "0.0000 0.0000 5.4160"], "supercell_matrix": [[-2, 1, 0], [-2, -3, 0], [2, 1, 2]], "nearest_image_Å": 13, "means_over_directions_in_r²SCAN": {"optical_permittivity": 2.4, "static_permittivity": 4.5, "mean_longitudinal_optical_phonon_meV": 124}, "masses_of_one_band_and_valley_in_HSE06": {"electron": {"density_of_states": 0.49, "harmonic_mean": 0.49}, "hole": {"density_of_states": 4.2, "harmonic_mean": 3.0}}}, "notes_on_the_results": {"notes_with_values_in_HSE06_unless_they_name_another_method": ["As_Si–Mg_Si(-2) is never the lowest charge (a negative U), by at least 0.18 eV: -1 and -3 are equal at 6.44 eV from the valence band's edge.", "In HSE06, DD-r²SCAN and HISS the curves leave out one or more points at or between the minima, from where the energy or slope breaks from their trend, so barriers beyond that are less sure.", "In HSE06, DD-r²SCAN, HISS and r²SCAN an atom moves by over 0.6 Å, so one straight vibration describes the change only roughly.", "In DD-r²SCAN the relaxation energy of As_Si–Mg_Si(-2) is from a calculated point that the curves leave out, where the carrier has partly spread. The extended curve passes above it, at 3.54 eV, since the spreading lowers that point and the extension can overshoot, so the electron's barrier is rough.", "In r²SCAN the level stops moving along the line before it reaches the valence band. An excited state, which an extended curve may follow, or other motions could still take it there, so this doesn't show that holes are captured slowly.", "A level that involves a strongly relaxed state can depend on the cell. "]}, "run_times": ["HSE06 relaxation and search for lower electronic states in our DFT code, 3 runs (144 atoms): 17 to 20 s each on one H100.", "HSE06 in our DFT code: both charges' relaxations, the points of both curves, and the searches for lower electronic states (144 atoms): 163 s on one H100.", "HSE06 relaxation of the perfect supercell, and band edges in the primitive cell, in our DFT code (144 atoms): 15 s on one H200.", "HSE06 electron–phonon couplings with the band edges in our DFT code (144 atoms): 111 s on one H100.", "DD-r²SCAN in our DFT code: both charges' relaxations, the points of both curves, and the searches for lower electronic states (144 atoms): 210 s on one H100.", "DD-r²SCAN relaxation of the perfect supercell, and band edges in the primitive cell, in our DFT code (144 atoms): 14 s on one H200.", "HISS in our DFT code: both charges' relaxations, the points of both curves, and the searches for lower electronic states (144 atoms): 212 s on one H100.", "HISS relaxation of the perfect supercell, and band edges in the primitive cell, in our DFT code (144 atoms): 24 s on one H200.", "r²SCAN in our DFT code: both charges' relaxations, the points of both curves, and the searches for lower electronic states (144 atoms): 689 s on 32 vCPUs (AMD EPYC 9755).", "r²SCAN relaxation of the perfect supercell, and band edges in the primitive cell, in our DFT code (144 atoms): 10 s on 32 vCPUs (AMD EPYC)."]}